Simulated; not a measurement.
{"formula": "C6H14O6", "space_group": "P2_1", "property": "band gap", "method": {"name": "HSE06, without phonons or spin–orbit coupling, but for the values that name the coupling", "program": "dft", "known_error": "In our tests on crystals of molecules or rare-gas atoms, HSE06's gap was 2 to 4.6 eV narrower than our G₀W₀'s and 3.8 narrower than one measured band gap, though 0.3 above one edge of absorption."}, "notes": ["HSE06's band edges were sought on its k-mesh, at points where the ground state's bands lie at or near their edges, and where its own levels pointed to a narrower gap. So a place that symmetry doesn't fix is usually taken from those bands, and is only rough.", "Coordinates of k are in the reciprocal axes of the conventional cell."], "values": {"band_gap_eV": 7.11, "gap_type": "indirect", "valence_top_at": "near k = (0.01, 0.03, 0.38)", "conduction_bottom_at": "Γ", "least_direct_gap_eV": 7.28, "least_direct_gap_at": "Γ", "band_gap_with_spin_orbit_eV": 7.11}, "structure": {"cell": {"a": 4.826, "b": 18.212, "c": 4.911, "beta": 118.12}, "sites": [["C", "2a", 0.0824, 0, 0.3153], ["C", "2a", 0.0812, 0.1392, 0.3671], ["C", "2a", 0.1251, 0.8615, 0.3388], ["C", "2a", 0.2455, 0.2104, 0.3669], ["C", "2a", 0.2545, 0.0721, 0.3358], ["C", "2a", 0.2836, 0.9332, 0.3357], ["H", "2a", 0.0831, 0.1359, 0.5911], ["H", "2a", 0.1306, 0.4986, 0.9085], ["H", "2a", 0.1432, 0.9757, 0.742], ["H", "2a", 0.1258, 0.8563, 0.5619], ["H", "2a", 0.1054, 0.2564, 0.3783], ["H", "2a", 0.2368, 0.3069, 0.978], ["H", "2a", 0.2633, 0.8162, 0.318], ["H", "2a", 0.2798, 0.6175, 0.0577], ["H", "2a", 0.2777, 0.0772, 0.1247], ["H", "2a", 0.2918, 0.5457, 0.4478], ["H", "2a", 0.462, 0.1927, 0.1171], ["H", "2a", 0.4761, 0.2121, 0.5723], ["H", "2a", 0.5052, 0.9356, 0.5527], ["H", "2a", 0.53, 0.9067, 0.116], ["O", "2a", 0.0192, 0.4953, 0.4576], ["O", "2a", 0.1874, 0.3585, 0.9086], ["O", "2a", 0.24, 0.6403, 0.861], ["O", "2a", 0.2758, 0.2201, 0.0939], ["O", "2a", 0.348, 0.9376, 0.082], ["O", "2a", 0.4423, 0.5733, 0.4027]], "relaxed_in": "r²SCAN+rVV10", "starting_structure": "a measured one from the Crystallography Open Database"}, "ground_state": {"method": "r²SCAN+rVV10", "program": "dft", "energy_above_hull_meV_per_atom": 179, "band_gap_eV": 5.84, "magnetic_order": "none"}, "notes_on_the_results": {"notes": ["Spin–orbit coupling doesn't change the gap in r²SCAN on this structure, and so is taken not to change HSE06's."]}, "run_times": {"this_property": ["HSE06 single point with band energies (52 atoms, 16 k-points, bands at 6 k-points): 29 s on 16 vCPUs (AMD EPYC).", "r²SCAN single point (52 atoms, 24 k-points): 24 s on 4 vCPUs (Intel Xeon).", "r²SCAN single point (52 atoms, 128 k-points): 21 s on 16 vCPUs (AMD EPYC).", "r²SCAN single point with band energies, 3 runs (52 atoms, 24 k-points): from 9 s (bands at 23 k-points) to 19 s (bands at 68 k-points) on 16 vCPUs (AMD EPYC), summing to 40 s.", "r²SCAN+SOC single point with band energies (52 atoms, 24 k-points, with a search for the band edges over many further k-points): 1.7 min on 16 vCPUs (AMD EPYC).", "Together these used 53 vCPU-minutes.", "Of these, the runs added for a study of the band edges with spin–orbit coupling (methods run: r²SCAN, r²SCAN+SOC) used 45 vCPU-minutes.", "A calculation may also rest on runs that weren't added for it."]}}